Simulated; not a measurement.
{"formula": "ScMgAg", "space_group": "P-62m", "property": "orbital make-up of the electronic states", "method": {"name": "r²SCAN, with Löwdin's projections of the states", "program": "our DFT code", "known_error": "In our tests on 61 crystals, our DFT code and VASP agreed within 0.05 eV on a centre and 1 point on a share nine times in ten, but another choice of orbitals often changes a share by 10 to 60% of itself, and typically moves a centre by 0.1 eV, or by 0.3 for an early metal's d and 0.7 for a metal's p."}, "notes": ["Our DFT code projects the states on free atoms' orbitals, made orthogonal by Löwdin's method, and our own script averages over energy, so counts and shares are approximate.", "A shell's centre is the mean energy of the middle 80% of its filled states, over all its element's atoms, and its marks are the means around their 10% and 90% points. Its count includes its share of the bonds, so a formally empty shell has one too.", "Energies are from the Fermi level, and states are counted down to −12 eV, or −17 for Sc 3d. A shell may have gaps between its marks, so its centre is a mean and needn't be a level. Weight in a distant band can pull a mark far out, and the centre too.", "Densities of states are of both spins, and are converged to about 5%, except beside narrow peaks and in dips. Those at the Fermi level are averaged over about 0.1 eV, so beside a steep edge they take in its tail.", "The rest of the states lies in shells that aren't named, such as most elements' outer s, or in no orbital, as between the atoms. Most metals' empty p shells aren't projected on, so their neighbours' counts and shares take in part of that weight.", "The d shell of Sc is wide enough to take in part of the neighbours' states, so its weight in the filled states and at the Fermi level can be too high."], "values": {"filled_shells": {"Sc 3d": {"electrons_per_atom": 1.9, "centre_eV": -1.27, "lower_mark_eV": -4.6, "upper_mark_eV": -0.1}, "Ag 4d": {"electrons_per_atom": 9.8, "centre_eV": -5.42, "lower_mark_eV": -5.8, "upper_mark_eV": -5.1}}, "states_at_the_fermi_level_per_eV_per_atom": 0.84, "mean_states_per_eV_per_atom_in_ranges_from_the_fermi_level": {"−1.5 to 0 eV": 0.56, "−0.3 to 0 eV": 0.96, "0 to 0.3 eV": 0.85, "0 to 1.5 eV": 0.91}, "shares_at_the_fermi_level_percent": {"Sc 3d": 61, "Ag 4d": 2, "the rest": 37}, "states_at_the_fermi_level_per_eV_per_atom_of_its_element": {"Sc 3d": 1.53, "Ag 4d": 0.044}}, "structure": {"cell": {"a": 7.571, "c": 3.76}, "sites": [["Sc", "3f", 0.4086, 0, 0], ["Mg", "3g", 0.7421, 0, 0.5], ["Ag", "1a", 0, 0, 0], ["Ag", "2d", "1/3", "2/3", 0.5]], "relaxed_in": "r²SCAN", "starting_structure": "a calculated one from the Alexandria database"}, "ground_state": {"method": "r²SCAN", "program": "our DFT code", "energy_above_hull_meV_per_atom": 6, "magnetic_order": "none"}, "notes_on_the_results": {"notes": ["Within 1.5 eV of the Fermi level the density of states, per eV and atom and averaged over about 0.1 eV, is highest (1.38) at +1.40 eV. Within 1.5 eV of the Fermi level it is lowest (0.27) at −1.25 eV."]}, "run_times": {"this_property": ["Our DFT code, r²SCAN single point with density of states (9 atoms, 360 k-points, 1,800-point k-mesh for the density of states): 25 s on 16 vCPUs (AMD EPYC)."]}}